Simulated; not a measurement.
{"material": "amorphous B₆₁C₂₁N₁₈ at 2.033 g/cm³", "family": "covalent amorphous films", "design": {"base": "B", "second": "C", "second_percent": 21, "third": "N", "third_percent": 18, "fourth": null, "fourth_percent": 0, "packing": 67}, "nominal_atomic_percent": {"B": 61.0, "C": 21.0, "N": 18.0}, "method": "One cell of this glass, which learned potentials quenched from the melt and DFT then relaxed. One cell's values scatter about the glass's. Springs hindered gas molecules from forming while it was hot, and where there is Si they also hinder any O from bonding to C or H. The density is an input. So fast a quench leaves far more dangling bonds than a real film has, and the composition may really crystallise or unmix. VASP then calculated the cells in r²SCAN+rVV10 at one k-point, without spin. A cell counts as relaxed if no force is over 0.15 eV/Å. A learned potential proposes how the ions follow a strain or a field, and directions in which it slides are pinned. That can leave one cell's modulus a fifth too high. The moduli are Voigt's averages, an upper bound. Neighbours are counted within 0.4 Å of the sum of their covalent radii but not across four-membered rings, and their means are over the atoms other than hydrogen. The mean bond length averages each kind of bond's median, and leaves out bonds to hydrogen. The formation energy is from the elements' crystals and molecules, whose runs had their own cutoff and k-meshes, with no correction. The electrons' responses are plain r²SCAN's. The spectrum is of independent electrons on a finer mesh, with the empty bands raised by HSE06's shift. The index is at 633 nm, from ε∞ in a finite field, with that spectrum's dispersion. A defect's absorption can pull a cell's index below √ε∞.", "check_against_measurements": {"summary": "Against measurements on deposited films, at their measured densities, this method's mean error, and its root-mean-square error in a change, were: Young's modulus 15% high and 31% (9 cases, and 4 with no value); index 31% high and 76% (10 cases, and 7 with no value); dielectric constant κ 4% low and 23% (13 cases, and 1 with no value). Over amorphous materials of all sorts, they were 1% high and 2% for 50 bond lengths, and 1% high and 13% for 53 coordination numbers. The index did no better than predicting no change. No formation energy or thermal conductivity was compared.", "properties": {"Young's modulus": {"bar": "missed, with an error in a change of 31%, against a bar of 22% and 143% for predicting no change", "least_change_taken_as_resolved": "37%"}, "dielectric constant κ": {"bar": "missed, with an error in a change of 23%, against a bar of 15% and 40% for predicting no change", "least_change_taken_as_resolved": "27%"}, "mean bond length": {"bar": "missed, with an error in a change of 2.7% among films, against a bar of 2% and 22% for predicting no change", "least_change_taken_as_resolved": "4%"}, "mean coordination number": {"bar": "missed, with an error in a change of 13% (15% among films), against a bar of 10% and 69% for predicting no change", "least_change_taken_as_resolved": "17%"}}, "failed": {"refractive index": "an error in a change of 76%, against a bar of 3.5% and 18% for predicting no change"}}, "atoms_in_the_cell": {"B": 62, "C": 21, "N": 18}, "density_g_per_cm3": 2.033, "youngs_modulus_gpa": 222.842, "mean_coordination": 3.842, "mean_bond_length_angstrom": 1.624, "formation_energy_ev_per_atom": -0.086, "pressure_gpa": -7.485, "bulk_modulus_gpa": 130.316, "shear_modulus_gpa": 91.705, "failures": [], "structure_from_the_learned_potential": {"cubic_cell_side_angstrom": 9.863, "positions_angstrom": {"B": [[9.616, 9.209, 9.81], [7.561, 2.296, 3.41], [7.978, 3.284, 8.357], [5.478, 6.277, 9.576], [6.745, 8.903, 1.28], [7.065, 2.007, 5.968], [4.609, 2.638, 7.709], [4.122, 2.685, 0.766], [0.806, 1.417, 6.492], [1.402, 5.076, 2.434], [0.996, 8.941, 5.264], [0.05, 4.592, 8.547], [2.312, 9.025, 0.647], [1.778, 3.367, 0.809], [5.811, 1.848, 0.311], [4.278, 6.793, 3.992], [3.596, 5.237, 7.179], [2.849, 3.245, 3.019], [8.621, 1.31, 8.327], [5.735, 7.502, 3.132], [6.693, 3.481, 9.794], [4.598, 0.708, 5.484], [4.473, 7.993, 1.053], [8.211, 5.985, 1.473], [9.037, 0.895, 4.635], [1.49, 8.56, 7.819], [1.862, 3.608, 6.743], [2.828, 7.35, 6.051], [3.619, 7.673, 8.614], [8.893, 7.299, 8.688], [9.533, 6.322, 0.268], [3.726, 0.944, 3.987], [5.155, 8.943, 5.31], [5.402, 7.014, 7.087], [6.023, 4.917, 0.743], [6.984, 7.324, 9.08], [8.807, 5.35, 3.98], [9.72, 9.786, 7.308], [0.724, 7.206, 1.27], [8.151, 7.433, 0.52], [8.439, 1.775, 0.825], [6.938, 0.548, 0.724], [9.409, 4.521, 0.539], [0.477, 9.344, 2.71], [3.527, 3.221, 8.99], [7.494, 8.939, 9.634], [3.839, 9.385, 2.986], [6.085, 2.239, 8.45], [5.744, 4.561, 2.742], [5.181, 2.547, 4.058], [1.765, 7.298, 3.583], [2.559, 5.141, 4.768], [5.684, 3.276, 1.437], [6.939, 6.454, 3.823], [6.869, 7.298, 5.197], [1.658, 1.561, 8.77], [8.919, 4.711, 6.276], [4.225, 1.632, 9.159], [3.205, 2.083, 5.414], [6.653, 6.615, 0.88], [7.846, 6.079, 7.962], [5.614, 4.763, 8.775]], "C": [[6.271, 6.127, 8.076], [4.738, 8.428, 3.886], [5.416, 5.833, 3.535], [0.774, 8.834, 1.175], [0.302, 1.348, 7.934], [6.05, 7.99, 6.124], [9.851, 8.585, 8.324], [8.4, 0.465, 9.654], [8.586, 1.557, 2.371], [8.569, 4.681, 7.696], [8.378, 3.226, 0.061], [5.595, 2.149, 5.474], [1.971, 3.114, 9.103], [9.38, 0.67, 3.101], [3.787, 6.831, 7.221], [6.19, 3.081, 2.991], [2.922, 0.614, 8.926], [2.808, 6.67, 4.593], [7.398, 1.979, 7.552], [0.014, 0.191, 5.746], [2.68, 8.958, 8.867]], "N": [[2.172, 4.412, 3.518], [1.782, 8.29, 6.363], [2.887, 2.879, 1.617], [3.515, 8.915, 1.583], [3.637, 2.468, 3.977], [1.125, 8.58, 3.837], [1.879, 2.323, 6.084], [4.331, 7.183, 9.75], [0.786, 4.228, 1.404], [2.737, 4.616, 6.148], [7.925, 1.859, 4.771], [4.414, 2.101, 6.309], [5.88, 7.757, 1.651], [4.332, 4.241, 8.103], [1.314, 6.53, 2.414], [8.162, 5.926, 2.967], [1.224, 3.959, 8.109], [9.369, 4.855, 5.063]]}}, "structure_relaxed_by_dft": {"cubic_cell_side_angstrom": 9.863, "positions_angstrom": {"B": [[9.717, 9.32, 9.836], [7.569, 2.301, 3.434], [8.005, 3.306, 8.31], [5.448, 6.213, 9.532], [6.777, 8.76, 1.233], [7.054, 1.981, 5.973], [4.609, 2.56, 7.721], [4.176, 2.75, 0.786], [0.765, 1.404, 6.468], [1.431, 5.13, 2.389], [0.982, 8.93, 5.251], [0.04, 4.585, 8.552], [2.42, 9.254, 0.544], [1.814, 3.425, 0.759], [5.834, 1.828, 0.345], [4.267, 6.886, 4.062], [3.535, 5.213, 7.134], [2.876, 3.298, 2.984], [8.622, 1.359, 8.344], [5.818, 7.493, 3.175], [6.739, 3.397, 9.784], [4.485, 0.666, 5.537], [4.474, 7.926, 1.052], [8.215, 5.959, 1.48], [9.064, 0.924, 4.654], [1.486, 8.523, 7.807], [1.825, 3.575, 6.708], [2.798, 7.33, 6.038], [3.602, 7.634, 8.587], [8.728, 7.442, 8.714], [9.506, 6.423, 0.352], [3.75, 0.954, 3.936], [5.132, 8.962, 5.312], [5.366, 6.987, 7.047], [5.84, 4.776, 0.553], [6.976, 7.221, 9.023], [8.886, 5.425, 3.992], [9.659, 9.781, 7.29], [0.784, 7.306, 1.25], [8.079, 7.391, 0.547], [8.469, 1.813, 0.83], [6.873, 0.475, 0.716], [9.437, 4.599, 0.492], [0.547, 9.428, 2.671], [3.481, 3.181, 8.89], [7.572, 8.88, 9.663], [3.898, 9.372, 2.94], [6.112, 2.265, 8.435], [5.829, 4.55, 3.4], [5.171, 2.608, 4.073], [1.799, 7.345, 3.555], [2.531, 5.152, 4.738], [5.769, 3.283, 1.423], [7.016, 6.487, 3.867], [6.905, 7.292, 5.259], [1.603, 1.509, 8.827], [8.997, 4.758, 6.259], [4.135, 1.629, 9.215], [3.185, 2.051, 5.407], [6.614, 6.447, 0.9], [7.822, 6.078, 7.96], [5.581, 4.702, 8.689]], "C": [[6.226, 6.063, 8.023], [4.759, 8.446, 3.88], [5.382, 5.857, 3.711], [0.803, 8.915, 1.179], [0.282, 1.334, 7.915], [6.022, 7.994, 6.139], [9.83, 8.647, 8.351], [8.395, 0.475, 9.685], [8.604, 1.617, 2.387], [8.577, 4.726, 7.658], [8.421, 3.234, 0.034], [5.566, 2.134, 5.452], [1.928, 3.073, 9.059], [9.429, 0.754, 3.114], [3.757, 6.777, 7.186], [6.232, 3.14, 3.017], [2.778, 0.552, 9.239], [2.798, 6.681, 4.58], [7.39, 1.978, 7.532], [9.84, 0.163, 5.751], [2.657, 8.84, 8.798]], "N": [[2.18, 4.434, 3.476], [1.736, 8.252, 6.343], [2.956, 2.973, 1.576], [3.575, 8.904, 1.572], [3.634, 2.469, 3.947], [1.173, 8.646, 3.812], [1.871, 2.261, 6.075], [4.339, 7.145, 9.724], [0.828, 4.283, 1.346], [2.669, 4.601, 6.105], [7.919, 1.85, 4.799], [4.396, 2.035, 6.312], [5.874, 7.634, 1.674], [4.278, 4.195, 8.041], [1.349, 6.582, 2.39], [8.193, 5.94, 2.98], [1.193, 3.916, 8.067], [9.476, 4.888, 5.057]]}}, "run_times": ["melt and quenches on learned NEPs in LAMMPS, and an anneal on PET-MAD-S 1.6, 6 runs (99 to 101 atoms): 5,552 to 5,737 s each on 4 vCPUs (AMD EPYC).", "r²SCAN+rVV10 relaxation in VASP, 6 runs (99 to 101 atoms): 364 to 812 s each on 16 vCPUs (AMD EPYC, Intel Xeon).", "r²SCAN response to a field in VASP, 2 runs (99 to 101 atoms): 940 to 1,188 s each on 16 vCPUs (AMD EPYC, Intel Xeon).", "r²SCAN response to a field in VASP (again, by damped steps, as the Born charges had missed their sum rule) (99 atoms): 3,797 s on 16 vCPUs (AMD EPYC).", "r²SCAN+rVV10 force constants in VASP, with no result: 470 s on 16 vCPUs (AMD EPYC).", "r²SCAN+rVV10 elastic constants in VASP, 6 runs (99 to 101 atoms): 669 to 1,065 s each on 16 vCPUs (AMD EPYC, Intel Xeon).", "HSE06 levels in VASP, 4 runs (99 to 101 atoms): 57 to 91 s each on 16 vCPUs (AMD EPYC, Intel Xeon).", "r²SCAN optical spectrum in VASP, 4 runs (99 to 101 atoms): 222 to 393 s each on 16 vCPUs (AMD EPYC, Intel Xeon).", "r²SCAN response to a field in VASP, with no result, 2 runs: 2,737 to 2,810 s each on 16 vCPUs (AMD EPYC).", "r²SCAN+rVV10 force constants in VASP (101 atoms): 579 s on 16 vCPUs (AMD EPYC)."]}